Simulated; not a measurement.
{"formula": "Sb2P4O13", "space_group": "C2/c", "property": "refractive index and optical absorption", "method": {"name": "r²SCAN+rVV10 by independent particles, moved to HSE06's gap, without excitons, local fields, phonons or spin–orbit coupling", "program": "dft", "known_error": "In our tests on 54 crystals with direct gaps over 1.2 eV, it missed the refractive index measured below the gap by 3% on average, while Abbe numbers were about a quarter too high, and absorption near the edge was often only half the measured."}, "notes": ["Local fields would lower the index and the absorption most for light polarised perpendicular to its layers. In our tests on four layered semiconductors, that index less the one within the layers was 0.2 to 0.6 too high, so a large birefringence may be half the real one, and a small one many times too small or of the wrong sign. If p, d or f levels of Sb form a band edge, spin–orbit coupling mixes them, which can shrink the spread between polarisations.", "Coordinates of k are in the reciprocal axes of the conventional cell.", "The remaining notes are on the crystal's structure and ground state.", "The gap in r²SCAN+rVV10 is typically 20 to 30% too narrow, by our tests."], "caution": "Some of these results are doubtful; see the notes after them.", "structure": {"cell": {"a": 11.96, "b": 6.713, "c": 13.45, "beta": 107.49}, "sites": [["Sb", "8f", 0.2016, 0.0108, 0.0728], ["P", "8f", 0.0136, 0.3759, 0.3621], ["P", "8f", 0.2266, 0.4905, 0.6612], ["O", "4e", 0, 0.2812, 0.25], ["O", "8f", 0.0042, 0.2162, 0.4343], ["O", "8f", 0.0929, 0.4712, 0.6601], ["O", "8f", 0.118, 0.484, 0.8893], ["O", "8f", 0.2009, -0.0037, 0.7241], ["O", "8f", 0.2442, 0.3245, 0.1034], ["O", "8f", 0.2513, 0.3088, 0.6053]], "relaxed_in": "r²SCAN+rVV10", "starting_structure": "a guess, made by putting other elements into another crystal's structure, and relaxing or resizing it with learned potentials"}, "values": {"refractive_index_at_long_wavelengths": 1.75, "electronic_permittivity": 3.06, "refractive_index_at_589_nm": 1.77, "refractive_index_at_589_nm_by_polarisation": {"at 47° from a": 1.73, "at 29° from c": 1.78, "along b": 1.81}, "birefringence_at_long_wavelengths": 0.077, "birefringence_at_589_nm": 0.084, "abbe_number": 42, "onset_of_direct_absorption_at_1_per_μm_eV": 5.98, "onset_above_band_gap_eV": 0.03, "onset_of_direct_absorption_at_10_per_μm_eV": 6.16, "direct_absorption_at_589_nm_per_μm": 0, "efficiency_of_an_ideal_solar_cell_0.5_μm_thick_by_direct_absorption_percent": 0.0}, "ground_state": {"method": "r²SCAN+rVV10", "program": "dft", "energy_above_hull_meV_per_atom": 0, "magnetic_order": "none"}, "notes_on_the_results": {"notes": ["Every transition is moved up by 0.86 eV, which makes the least direct gap 5.98 eV, as in HSE06. The band gap in HSE06 is 5.96 eV, and without phonons nothing is absorbed between the two.", "The transition across r²SCAN+rVV10's least direct gap, at a point near k = (0, 0.57, 0.01), is allowed: its Kane energy 2|p|²/m is 1.46 eV, as a mean over polarisations.", "Some polarisation reaches 1 per μm at 5.98 eV, and at 6.07 eV all of them do, a spread of 0.08 eV. The first polarisation lies at 31° from c and the last at 48° from a, 90° apart.", "Up to 13 eV, the mean ε₂, smoothed, has peaks of 3.2 at 6.9 eV and 3.8 at 8.0 eV.", "Spin–orbit coupling, which is left out, narrows the least direct gap by 0.08 eV, and may move the onsets by as much.", "The onsets share the error of HSE06's gap. In our tests on crystals other than halides to which it gave 4 to 6 eV, HSE06 missed 14 measured band gaps by 0.4 eV on average, nearly always too narrow, and 28 edges of absorption by as much, either way."]}, "run_times": {"this_property": ["HSE06 single point with band energies (38 atoms, 15 k-points, bands at 7 k-points): 56 s on 16 vCPUs (AMD EPYC).", "r²SCAN+rVV10 single point with independent-particle optics, 2 runs (38 atoms, 50 k-points): 34 s (1 k-point for the optics, 71 empty bands) and 11 min (111 empty bands) on 16 vCPUs (AMD EPYC).", "Together these used 3.4 vCPU-hours."]}}